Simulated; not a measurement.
{"formula": "Ga3Ge", "space_group": "Pm-3m", "property": "plasma frequency and Fermi velocity", "method": {"name": "r²SCAN", "program": "The DFT code and BoltzTraP2 26.3.1", "known_error": "In our tests on 28 metals, its plasma frequencies missed the measured ones by 13% in the median and were mostly too high, most of all in the magnets Fe and FeSn, at 1.7 and 2.6 times the measured."}, "notes": ["BoltzTraP2 interpolated the bands from 650 irreducible k-points. The sums over the Fermi surface are at 300 K, without spin–orbit coupling. The plasma frequency is Drude's, unscreened. All electrons are taken to have one mean free path λ, which isn't calculated. Correlations that make electrons heavier are left out."], "structure": {"cell": {"a": 4.172}, "sites": [["Ga", "3c", 0, 0.5, 0.5], ["Ge", "1a", 0, 0, 0]], "relaxed_in": "r²SCAN", "starting_structure": "a calculated one from the Materials Project"}, "values": {"plasma_frequency_eV": 11.62, "rms_fermi_velocity_1e5_m_per_s": 15.2, "resistivity_times_mean_free_path_1e-16_ohm_m2": 5.87}, "ground_state": {"method": "r²SCAN", "program": "dft", "energy_above_hull_meV_per_atom": 248, "magnetic_order": "none"}, "notes_on_the_results": {"notes": ["On their own k-mesh, these sums have 0.41 states per eV and atom at the Fermi level."]}, "run_times": {"this_property": ["r²SCAN single point with band energies, 7 runs (4 atoms, 686 k-points): from 7 s (bands at 56 k-points) to 14 s (bands at 650 k-points) on 4 vCPUs, summing to 72 s.", "BoltzTraP2, band interpolation and Boltzmann transport, 4 runs (4 atoms, 4 bands): from 9 s (56 irreducible k-points) to 18 s (650 irreducible k-points) on 4 vCPUs (AMD EPYC), summing to 46 s.", "Together these used 7.9 vCPU-minutes."]}}